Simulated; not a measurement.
{"material": "amorphous Zr₈₅Ti₉Al₆ oxide", "family": "amorphous high-κ oxides", "design": {"base": "Zr", "second": "Ti", "second_percent": 9, "third": "Al", "third_percent": 6, "fourth": null, "fourth_percent": 0, "nitrogen": 0}, "nominal_atomic_percent": {"Al": 2.02, "O": 66.33, "Ti": 3.03, "Zr": 28.62}, "method": "One cell of this glass, which learned potentials quenched from the melt and DFT then relaxed. One cell's values scatter about the glass's. Springs kept the hot anions from pairing. So fast a quench leaves more disorder than a real glass has, and the composition may really crystallise or unmix. VASP then calculated the cells in r²SCAN+rVV10 at one k-point, without spin. A cell counts as relaxed if no force is over 0.15 eV/Å. A learned potential proposes how the ions follow a strain or a field, and directions in which it slides are pinned. That can leave one cell's modulus a fifth too high. The moduli are Voigt's averages, an upper bound. Neighbours are counted within 1.32 times the cation's usual distance to its three nearest anions, and their means are over the cations. The mean bond length averages each kind of bond's median. The formation energy is from the elements' crystals and molecules, whose runs had their own cutoff and k-meshes, with no correction. The electrons' responses are plain r²SCAN's. The spectrum is of independent electrons on a finer mesh, with the empty bands raised by HSE06's shift. Tauc's line is fitted where α is 30,000 to 200,000 per cm, and no gap is given where it ends well below the cells' lowest transitions. The index is at 633 nm, from ε∞ in a finite field, with that spectrum's dispersion.", "check_against_measurements": {"summary": "Against measurements on dense films and bulk glasses of oxides and oxynitrides, this method's mean error, and its root-mean-square error in a change, were: density 1% low and 5% (45 cases); Young's modulus 18% low and 21% (29 cases); index 1% high and 3% (34 cases); dielectric constant κ 3% low and 37% (76 cases); Tauc gap 13% low and 23% (31 cases, and 1 with no value). Over amorphous materials of all sorts, they were 1% high and 2% for 50 bond lengths, and 1% high and 13% for 53 coordination numbers. No formation energy or thermal conductivity was compared.", "properties": {"density": {"bar": "met", "least_change_taken_as_resolved": "12%"}, "Young's modulus": {"bar": "missed, with an error in a change of 21% (23% among films), against a bar of 11% and 64% for predicting no change", "least_change_taken_as_resolved": "26%"}, "refractive index": {"bar": "missed, with an error in a change of 4.1% among films, against a bar of 3.5% and 19% for predicting no change", "least_change_taken_as_resolved": "7%"}, "dielectric constant κ": {"bar": "missed, with an error in a change of 37% (45% among films), against a bar of 15% and 90% for predicting no change", "least_change_taken_as_resolved": "57%"}, "Tauc gap": {"bar": "missed, with an error in a change of 23%, against a bar of 9% and 39% for predicting no change", "least_change_taken_as_resolved": "26%"}, "mean bond length": {"bar": "missed, with an error in a change of 2.7% among films, against a bar of 2% and 22% for predicting no change", "least_change_taken_as_resolved": "4%"}, "mean coordination number": {"bar": "missed, with an error in a change of 13% (15% among films), against a bar of 10% and 69% for predicting no change", "least_change_taken_as_resolved": "17%"}}}, "known_limit": "In the comparison with measurements, five of nine films with much La or Zr had a calculated κ of 1.6 to 1.8 times the measured one, though two of LaLuO₃ had a third too little. So a rise in κ that comes from adding either may not be real.", "atoms_in_the_cell": {"Al": 2, "O": 67, "Ti": 3, "Zr": 29}, "density_g_per_cm3": 5.251, "youngs_modulus_gpa": 142.656, "mean_coordination": 6.5, "mean_bond_length_angstrom": 2.113, "formation_energy_ev_per_atom": -3.618, "bulk_modulus_gpa": 140.316, "shear_modulus_gpa": 53.608, "failures": [], "structure_from_the_learned_potential": {"cubic_cell_side_angstrom": 10.756, "positions_angstrom": {"Al": [[5.935, 2.447, 2.729], [9.072, 5.454, 1.96]], "O": [[6.267, 7.088, 3.922], [1.523, 0.364, 10.173], [4.391, 8.471, 6.877], [9.631, 9.612, 2.924], [0.114, 2.947, 4.427], [4.648, 3.363, 6.665], [0.861, 8.625, 1.591], [10.284, 5.788, 8.24], [9.042, 9.607, 7.909], [1.287, 4.064, 2.51], [3.767, 7.939, 4.41], [6.288, 1.193, 7.068], [3.534, 5.542, 8.171], [8.457, 2.828, 6.659], [2.373, 1.22, 5.368], [6.558, 9.611, 3.111], [1.546, 6.408, 6.312], [9.538, 7.708, 5.643], [2.619, 6.414, 1.336], [3.922, 4.265, 10.675], [9.397, 1.065, 5.082], [8.75, 6.778, 3.139], [4.287, 10.72, 10.393], [3.956, 0.613, 8.032], [4.654, 8.184, 1.81], [9.678, 5.056, 5.075], [5.263, 6.075, 0.742], [1.056, 1.111, 2.633], [1.058, 6.662, 3.489], [1.84, 3.85, 6.107], [1.674, 5.643, 9.819], [10.554, 8.202, 9.292], [7.062, 4.455, 4.532], [3.003, 2.325, 1.434], [6.107, 9.794, 8.688], [4.526, 10.558, 4.839], [6.947, 2.684, 1.213], [9.287, 3.832, 2.599], [7.943, 1.043, 8.92], [2.597, 8.2, 10.015], [9.636, 10.5, 10.524], [5.384, 5.857, 6.123], [7.022, 7.866, 6.31], [4.947, 7.675, 9.295], [1.934, 9.359, 7.637], [2.666, 3.06, 8.708], [0.068, 3.346, 7.823], [10.208, 6.038, 0.843], [8.157, 3.617, 9.867], [4.551, 2.423, 4.272], [5.912, 4.983, 8.95], [7.251, 1.937, 3.792], [6.862, 0.316, 0.15], [5.169, 2.466, 9.607], [5.191, 4.056, 2.457], [7.533, 5.51, 1.17], [7.413, 10.203, 5.459], [7.082, 8.65, 0.708], [7.702, 7.558, 8.987], [3.22, 5.045, 3.932], [9.216, 1.142, 2.059], [10.524, 2.472, 0.432], [7.968, 5.727, 7.167], [10.608, 0.748, 7.431], [1.36, 9.01, 4.513], [5.041, 1.011, 2.274], [3.12, 10.07, 2.277]], "Ti": [[0.027, 2.73, 2.163], [5.952, 0.863, 8.892], [4.367, 3.903, 8.396]], "Zr": [[9.233, 7.47, 7.707], [7.836, 6.285, 5.086], [10.414, 8.013, 3.871], [0.734, 2.077, 6.138], [0.75, 7.145, 0.019], [3.676, 6.393, 10.193], [1.07, 4.896, 4.529], [0.372, 10.153, 8.786], [6.525, 7.172, 1.898], [2.458, 8.154, 5.978], [6.0, 6.811, 7.776], [4.412, 1.3, 6.143], [3.812, 9.338, 8.773], [8.119, 0.085, 3.646], [7.838, 9.5, 9.762], [8.376, 0.603, 6.849], [5.696, 8.836, 4.991], [6.2, 4.3, 0.175], [8.467, 1.809, 0.146], [1.429, 4.927, 7.915], [5.359, 10.057, 1.329], [0.085, 10.544, 1.456], [3.224, 4.426, 1.888], [8.741, 3.184, 4.617], [3.12, 1.748, 10.237], [2.744, 8.077, 2.669], [8.972, 4.153, 8.102], [3.141, 1.002, 3.265], [4.944, 4.46, 4.822]]}}, "structure_relaxed_by_dft": {"cubic_cell_side_angstrom": 10.738, "positions_angstrom": {"Al": [[5.922, 2.424, 2.748], [9.032, 5.444, 1.94]], "O": [[6.222, 7.052, 3.927], [1.527, 0.378, 10.161], [4.392, 8.446, 6.891], [9.63, 9.602, 2.924], [0.124, 2.943, 4.392], [4.664, 3.374, 6.648], [0.846, 8.608, 1.581], [10.27, 5.773, 8.208], [9.023, 9.589, 7.89], [1.295, 4.089, 2.487], [3.755, 7.94, 4.407], [6.285, 1.186, 7.074], [3.56, 5.569, 8.143], [8.442, 2.824, 6.639], [2.383, 1.229, 5.345], [6.549, 9.568, 3.101], [1.547, 6.396, 6.291], [9.508, 7.681, 5.62], [2.577, 6.403, 1.319], [3.875, 4.236, 10.616], [9.396, 1.067, 5.065], [8.709, 6.764, 3.117], [4.279, 10.727, 10.388], [3.946, 0.63, 8.039], [4.628, 8.154, 1.787], [9.671, 5.055, 5.035], [5.179, 5.997, 0.812], [1.073, 1.129, 2.632], [1.071, 6.662, 3.474], [1.855, 3.838, 6.072], [1.674, 5.65, 9.775], [10.515, 8.189, 9.277], [7.056, 4.437, 4.512], [3.017, 2.333, 1.438], [6.086, 9.774, 8.691], [4.524, 10.543, 4.856], [6.932, 2.649, 1.224], [9.271, 3.829, 2.569], [7.934, 1.026, 8.916], [2.578, 8.204, 10.008], [9.629, 10.48, 10.513], [5.408, 5.842, 6.116], [7.021, 7.858, 6.311], [4.944, 7.673, 9.332], [1.936, 9.349, 7.636], [2.671, 3.071, 8.65], [0.069, 3.34, 7.783], [10.18, 6.014, 0.835], [8.145, 3.589, 9.855], [4.563, 2.424, 4.27], [5.911, 4.991, 8.958], [7.247, 1.921, 3.789], [6.846, 0.305, 0.149], [5.174, 2.472, 9.585], [5.205, 4.033, 2.451], [7.494, 5.5, 1.148], [7.394, 10.187, 5.455], [7.038, 8.611, 0.691], [7.676, 7.538, 8.968], [3.226, 5.065, 3.902], [9.217, 1.138, 2.063], [10.532, 2.447, 0.426], [7.952, 5.712, 7.149], [10.587, 0.745, 7.415], [1.335, 8.997, 4.521], [5.033, 0.994, 2.283], [3.102, 10.045, 2.286]], "Ti": [[0.057, 2.747, 2.154], [5.948, 0.858, 8.917], [4.373, 3.929, 8.371]], "Zr": [[9.209, 7.463, 7.676], [7.808, 6.265, 5.083], [10.381, 7.987, 3.853], [0.729, 2.063, 6.11], [0.741, 7.129, 0.018], [3.663, 6.39, 10.187], [1.08, 4.895, 4.509], [0.366, 10.138, 8.777], [6.475, 7.144, 1.908], [2.45, 8.155, 5.977], [5.977, 6.813, 7.783], [4.422, 1.316, 6.155], [3.809, 9.326, 8.777], [8.116, 0.073, 3.645], [7.829, 9.474, 9.759], [8.363, 0.608, 6.843], [5.69, 8.82, 4.996], [6.18, 4.258, 0.188], [8.458, 1.8, 0.157], [1.435, 4.915, 7.883], [5.337, 10.029, 1.327], [0.102, 10.541, 1.462], [3.244, 4.433, 1.871], [8.734, 3.175, 4.594], [3.102, 1.775, 10.211], [2.723, 8.055, 2.665], [8.957, 4.148, 8.089], [3.141, 1.001, 3.277], [4.945, 4.471, 4.803]]}}, "run_times": ["melt and quench on the learned potential PET-MAD-S 1.6 (with VASP's single points, to correct its pressure), 6 runs (98 to 101 atoms): 3,605 to 4,535 s each on 4 vCPUs (Intel Xeon).", "r²SCAN+rVV10 relaxation in VASP, 6 runs (98 to 101 atoms): 389 to 1,956 s each on 16 vCPUs (AMD EPYC, Intel Xeon).", "r²SCAN response to a field in VASP, 4 runs (98 to 101 atoms): 1,248 to 2,524 s each on 16 vCPUs (AMD EPYC, Intel Xeon).", "r²SCAN+rVV10 force constants in VASP, 4 runs (98 to 101 atoms): 696 to 947 s each on 16 vCPUs (AMD EPYC).", "r²SCAN+rVV10 elastic constants in VASP, 6 runs (98 to 101 atoms): 764 to 2,052 s each on 16 vCPUs (AMD EPYC, Intel Xeon).", "HSE06 levels in VASP, 4 runs (98 to 101 atoms): 213 to 297 s each on 16 vCPUs (AMD EPYC, Intel Xeon).", "r²SCAN optical spectrum in VASP, 4 runs (98 to 101 atoms): 850 to 1,341 s each on 16 vCPUs (AMD EPYC, Intel Xeon)."]}